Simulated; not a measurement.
{"formula": "Os3Be17", "space_group": "Im-3", "property": "orbital make-up of the electronic states", "method": {"name": "r²SCAN, with Löwdin's projections of the states", "program": "our DFT code", "known_error": "In our tests on 61 crystals, our DFT code and VASP agreed within 0.05 eV on a centre and 1 point on a share nine times in ten, but another choice of orbitals often changes a share by 10 to 60% of itself, and typically moves a centre by 0.1 eV, or by 0.3 for an early metal's d and 0.7 for a metal's p."}, "notes": ["Our DFT code projects the states on free atoms' orbitals, made orthogonal by Löwdin's method, and our own script averages over energy, so counts and shares are approximate.", "A shell's centre is the mean energy of the middle 80% of its filled states, over all its element's atoms, and its marks are the means around their 10% and 90% points. Its count includes its share of the bonds, so a formally empty shell has one too.", "Energies are from the Fermi level, and states are counted down to −12 eV. A shell may have gaps between its marks, so its centre is a mean and needn't be a level. Weight in a distant band can pull a mark far out, and the centre too.", "Densities of states are of both spins, and are converged to about 5%, except beside narrow peaks and in dips. Those at the Fermi level are averaged over about 0.1 eV, so beside a steep edge they take in its tail.", "These states are calculated without spin–orbit coupling, which would split Os 5d."], "caution": "Some of these results are doubtful; see the notes after them.", "structure": {"cell": {"a": 11.313}, "sites": [["Os", "24g", 0, 0.1881, 0.3012], ["Be", "12d", 0.4031, 0, 0], ["Be", "12e", 0.1976, 0, 0.5], ["Be", "16f", 0.1633, 0.1633, 0.1633], ["Be", "24g", 0, 0.2343, 0.0933], ["Be", "24g", 0, 0.4042, 0.3507], ["Be", "48h", 0.1144, 0.3409, 0.2016]], "relaxed_in": "r²SCAN", "starting_structure": "a calculated one from the Materials Project"}, "values": {"filled_shells": {"Os 5d": {"electrons_per_atom": 6.9, "centre_eV": -2.96, "lower_mark_eV": -5.4, "upper_mark_eV": -0.9}}, "states_at_the_fermi_level_per_eV_per_atom": 0.13, "mean_states_per_eV_per_atom_in_ranges_from_the_fermi_level": {"−1.5 to 0 eV": 0.34, "−0.3 to 0 eV": 0.14, "0 to 0.3 eV": 0.12, "0 to 1.5 eV": 0.11}, "shares_at_the_fermi_level_percent": {"Os 5d": 41, "the rest": 59}, "states_at_the_fermi_level_per_eV_per_atom_of_its_element": {"Os 5d": 0.36}}, "ground_state": {"method": "r²SCAN", "program": "our DFT code", "energy_above_hull_meV_per_atom": 0, "magnetic_order": "none"}, "notes_on_the_results": {"notes": ["Within 1.5 eV of the Fermi level the density of states, per eV and atom and averaged over about 0.1 eV, is highest (0.50) at −1.40 eV. Within 1.5 eV of the Fermi level it is lowest (0.063) at +0.55 eV.", "The rest of the states lies in shells that aren't named, such as most elements' outer s, or in no orbital, as between the atoms. At the Fermi level it is so large that the named shells are a poor description. Most metals' empty p shells aren't projected on, so their neighbours' counts and shares take in part of that weight."]}, "run_times": {"this_property": ["Our DFT code, r²SCAN single point with density of states (80 atoms, 5×5×5 k-mesh, 9×9×9 k-mesh for the density of states): 85 s on 16 vCPUs (AMD EPYC)."]}}